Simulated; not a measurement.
{"step": "BH2OC(CH3)(CHC(CH3)(O))* → acac* + BH2*", "abbreviations": {"acac": "acetylacetonate, C5H7O2"}, "face": "Ir(211)", "about": "Part of a network of reactions for the thermal atomic layer deposition of Ir on itself. The slab was cut from the crystal at rev-vdW-DF2's lattice (a = 3.859 Å), and is 8.5 Å thick, with its lowest 50% of atoms held. It has (111) terraces three atoms wide, between (100) steps. In rev-vdW-DF2's tests of this slab with Cl, CO and an adatom, a finer k-mesh than the energies' moved an energy of adsorption by up to 0.008 eV (0.4%), a wider cell (where the site was the same) by 0.009 eV (0.5%), and more held layers by 0.02 eV (1.2%), where the percentages are of those energies' mean size.", "method": "Plane-wave PAW DFT in our DFT code. rev-vdW-DF2 made the structures and vibrations, from starts that learned potentials proposed, and r²SCAN+rVV10, optB88-vdW and RPBE are single points on those structures. optB88-vdW is close kin to rev-vdW-DF2, so their agreement shows little, and RPBE has no dispersion, so it binds large fragments too weakly. A star marks what is adsorbed. Each fragment is alone in its cell on a clean face, where a film that grows is crowded and rough. Energies are electronic, with no zero-point energy unless they say so. The slab is Ir72, with its lowest 36 atoms held, in a cell of 1.09 nm² by 27.5 Å, with a dipole correction. Its k-mesh is 2×2 shifted for structures and 3×3 shifted for energies, which are extrapolated from a Gaussian smearing of 0.2 eV. Each energy had a search for lower electronic states. rev-vdW-DF2's also tested for a magnet, and the other methods have spin only where it found one. Wavenumbers are with the slab held still, so by the reduced mass the stretch of a bond to one of its atoms is too low, by up to about half where that atom is much the lighter. Reactants and products are each at their lowest found, and apart, from runs that aren't among those timed here. Free molecules and solids were relaxed in rev-vdW-DF2 too, in cells and meshes of their own, and each method has one cutoff for them and the slab. Atoms count as bonded within 1.22 times the sum of their covalent radii plus 0.1 Å, and hollows of different stacking aren't told apart.", "search": "The learned potential PET-MAD began 18 scans and 40 guesses with the bonds half made, and refined the lowest, which it also tried at 24 other places. Another learned potential climbed from 32 copies of the lowest tops. A second search began from a low pose of BH2OC(CH3)(CHC(CH3)(O))* that DFT had relaxed. DFT tried 3 of the lowest paths, and a lower one may exist. Moves between sites and conformers are taken to be faster than the step. One calculator jumped between all these structures, which is the likely cause of any warning on its trajectory's energy.", "known_errors": ["Against 15 barriers of small molecules on Ru, Rh, Ir and NiAl, derived from measurements (three are those of functionals that match molecular beams, one of them RPBE), the mean absolute error was 0.41 eV (46% of the mean size) in rev-vdW-DF2, 0.50 (55%) in r²SCAN+rVV10, 0.35 (39%) in optB88-vdW and 0.16 (18%) in RPBE. On average rev-vdW-DF2 put the 7 from the gas 0.56 eV (77%) too low, the 5 splittings on the surface 0.29 eV (31%) too low and the 3 recombinations 0.28 eV (22%) too high. In rev-vdW-DF2, 29 differences between them of over 0.2 eV (0.87 on average) were 58% off, and 86% had the right sign. So rev-vdW-DF2 missed our pass mark (0.2 eV and 25%, with differences under 50% off and 85% right in sign). RPBE met it. Trends between faces are barely tested. No measured case had a halogen, a precursor or a large ligand, or was on Mo or a silicide.", "A random 162 steps were searched again on PET-MAD alone, about three times as hard and from another seed. In rev-vdW-DF2 its top was over 0.1 eV lower (about 14% of a typical barrier) in 24, and that much higher in 11. Only 10 of the lower ones were converged saddles that lead to the products, and those were at most 0.5 eV lower.", "As a test of the program alone, VASP made r²SCAN+rVV10 single points on the same structures for 1099 steps of smaller fragments without spin. Its barriers differed from our DFT code's by a mean 0.004 eV (0.6% of their mean size), and by at most 0.03."], "outcome": "The top is a saddle that was converged on DFT's forces, with a negative curvature along its mode. DFT relaxations from its two sides gave the structures before and after it. Those could stop at 0.05 eV/Å, so either may be a shelf and no true minimum. The saddle's mode hardly changes the reacting B–O distance, so it's mainly another motion, such as a turn, a slide or an approach to the slab.", "top_above_the_reactants_eV": {"rev-vdW-DF2": 0.81, "r²SCAN+rVV10": 0.79, "optB88-vdW": 0.91, "RPBE": 0.97, "range": "0.18 eV, 21% of their mean size (0.12 eV without RPBE)"}, "top_above_the_free_molecule_eV": {"rev-vdW-DF2": -1.89, "r²SCAN+rVV10": -2.46, "optB88-vdW": -1.71, "RPBE": -0.17, "range": "2.29 eV, 147% of their mean size (0.75 eV without RPBE)", "signs": "agree"}, "reaction_energy_eV": {"rev-vdW-DF2": -0.13, "r²SCAN+rVV10": -0.28, "optB88-vdW": 0.01, "RPBE": -0.22, "range": "0.29 eV, 181% of their mean size (0.29 eV without RPBE)", "signs": "too near zero to tell"}, "rates": {"about": "By transition-state theory, at kT/h over the highest in free energy of the top and the two sides, with no tunnelling, diffusion or count of equivalent paths. Where two fragments meet, a constant is per site, and is to be multiplied by both coverages. The adsorbate's atoms vibrate harmonically on a rigid slab, with imaginary modes and those under 50 cm⁻¹ raised to that, which understates the entropy of what is loosely bound.", "°C": [200, 300, 400], "forward": {"rev-vdW-DF2_zero_point_change_to_the_top_eV": -0.1, "rev-vdW-DF2_prefactor_over_the_top_at_300_°C_per_s": "1.2e+12", "log10_rate_constant_per_s": {"rev-vdW-DF2": [4.5, 5.9, 6.8], "r²SCAN+rVV10": [4.6, 6.0, 6.9], "optB88-vdW": [3.4, 5.0, 6.0], "RPBE": [2.8, 4.5, 5.6], "range": [1.8, 1.5, 1.3], "range_without_RPBE": [1.2, 1.0, 0.9]}}, "backward": {"rev-vdW-DF2_zero_point_change_to_the_top_eV": 0.0, "rev-vdW-DF2_prefactor_over_the_top_at_300_°C_per_s": "2.0e+12", "log10_rate_constant_per_s": {"rev-vdW-DF2": [2.4, 4.1, 5.4], "r²SCAN+rVV10": [0.8, 2.9, 4.3], "optB88-vdW": [2.7, 4.4, 5.6], "RPBE": [-0.4, 1.9, 3.4], "range": [3.1, 2.5, 2.2], "range_without_RPBE": [1.9, 1.5, 1.3]}}, "from_the_gas": {"about": "Of an ideal gas that is trapped at every collision, and then either leaves or takes this step, on 15 sites a nm².", "collisions_per_site_and_s_at_10_Pa": [7600.0, 6900.0, 6400.0], "log10_chance_per_collision": {"rev-vdW-DF2": [0.0, 0.0, 0.0], "r²SCAN+rVV10": [0.0, 0.0, 0.0], "optB88-vdW": [0.0, 0.0, 0.0], "RPBE": [-3.2, -3.7, -4.0], "range": [3.2, 3.7, 4.0], "range_without_RPBE": [0.0, 0.0, 0.0]}}}, "in_rev-vdW-DF2": {"apart": {"BH2OC(CH3)(CHC(CH3)(O))*": "B to 1 Ir; H to 1 Ir; C to 1 Ir (×2); O to 1 Ir", "BH2*": "B to 3 Ir; H to 1 Ir (×2)", "acac*": "C to 1 Ir (×2); O to 1 Ir (×2)"}, "along_the_path": {"before": {"eV_against_the_top_on_the_structures_mesh": 0.0, "parting_B1–O4_Å": 1.59, "bonded": "B to 3 Ir; H to 1 Ir (×2); O to 1 Ir (×2); C to 1 Ir (×2)"}, "top": {"eV_against_the_top_on_the_structures_mesh": 0.0, "parting_B1–O4_Å": 1.6, "bonded": "B to 3 Ir; H to 1 Ir; O to 1 Ir (×2); C to 1 Ir (×2)"}, "after": {"eV_against_the_top_on_the_structures_mesh": -1.06, "parting_B1–O4_Å": 2.67, "bonded": "B to 3 Ir; H to 1 Ir; O to 1 Ir (×2); C to 1 Ir (×2)"}}, "at_the_top": {"bonds_to_the_slab_Å": {"B1–Ir(s)": [2.16, 2.27, 2.31], "H2–Ir(s)": [1.85], "O4–Ir(s)": [2.18], "C10–Ir(s)": [2.24], "C12–Ir(s)": [2.09], "O17–Ir(s)": [2.05]}, "own_bonds_Å": {"B1–H2": 1.34, "B1–H3": 1.27, "B1–O4": 1.6, "O4–C5": 1.36, "C5–C6": 1.49, "C5–C10": 1.42, "C10–C12": 1.51, "C12–C13": 1.5, "C12–O17": 1.37}, "bader_charge_e": -0.39, "bader_charges_e": {"B1": 1.27, "O4": -1.18, "C5": 0.56, "C6": 0.02, "C10": -0.1, "C12": 0.52, "C13": 0.04, "O17": -0.96}, "work_function_eV": {"clean": 5.53, "with_it": 4.55}, "d_band_centre_of_the_bonded_atoms_when_clean_eV": -1.98, "largest_move_of_a_slab_atom_Å": 0.13, "wavenumbers_cm-1": "26i 90 106 131 143 153 207 214 238 267 292 330 372 389 402 434 491 502 542 569 592 764 775 855 871 893 922 976 985 1003 1091 1111 1157 1206 1274 1341 1345 1374 1408 1410 1420 1429 1706 2074 2901 2925 2981 2997 3031 3039 3054", "structure_Å": "B1 0.00 0.00 1.34; H2 -0.45 1.16 1.82; H3 -0.89 -0.90 1.40; O4 1.37 -0.40 2.08; C5 1.79 -1.65 2.39; C6 0.74 -2.55 2.96; H7 0.06 -2.90 2.16; H8 0.13 -2.00 3.69; H9 1.19 -3.43 3.43; C10 3.09 -2.15 2.13; H11 3.16 -3.22 2.36; C12 4.46 -1.55 1.92; C13 4.81 -0.21 2.51; H14 5.68 0.21 1.99; H15 3.97 0.49 2.42; H16 5.07 -0.34 3.57; O17 5.48 -2.46 1.93; Ir(s) -0.86 -0.80 -0.64; Ir(s) -0.57 1.80 0.09; Ir(s) 1.67 0.09 -0.03; Ir(s) 3.64 -1.70 0.01; Ir(s) 5.77 -3.37 0.12"}}, "notes": ["Past the top further bonds part, to give acac* + BH* + H*, so the path doesn't end at the equation's products, and any backward rate follows only from detailed balance.", "No barrier was sought between the gas and its adsorbed state."], "doubts": ["Some of these results are doubtful; see the notes after them."], "notes_on_the_results": {"doubts": ["BH2OC(CH3)(CHC(CH3)(O))* is 0.48 eV higher in rev-vdW-DF2 in the lowest pose found with no bond past the usual limit."]}, "run_times": ["a search for a fragment's poses with the learned potential PET-MAD (89 atoms): 1,367 s on 16 vCPUs (Intel Xeon).", "a search for a step's saddles with the learned potential PET-MAD, 2 runs (89 atoms): 911 to 1,300 s each on 16 vCPUs (AMD EPYC, Intel Xeon).", "rev-vdW-DF2 search for a saddle and its ends in our DFT code, with the learned potential PET-MAD choosing the steps, 3 runs (89 atoms): 700 to 2,610 s each on 16 vCPUs (AMD EPYC, Intel Xeon).", "rev-vdW-DF2 relaxation of a slab in our DFT code (72 atoms): 37 s on 16 vCPUs (AMD EPYC).", "rev-vdW-DF2 single point on a slab in our DFT code, with a search for lower electronic states, 3 runs (72 to 89 atoms): 43 to 1,079 s each on 16 vCPUs (AMD EPYC, Intel Xeon).", "r²SCAN+rVV10 single point on a slab in our DFT code, with a search for lower electronic states, 2 runs (72 to 89 atoms): 302 to 451 s each on 16 vCPUs (AMD EPYC, Intel Xeon).", "optB88-vdW single point on a slab in our DFT code, with a search for lower electronic states, 2 runs (72 to 89 atoms): 76 to 88 s each on 16 vCPUs (AMD EPYC, Intel Xeon).", "RPBE single point on a slab in our DFT code, with a search for lower electronic states, 2 runs (72 to 89 atoms): 47 to 53 s each on 16 vCPUs (AMD EPYC).", "searches for saddles and their ends with a learned potential, and not DFT (89 atoms): 29 s on one shared H100.", "rev-vdW-DF2 force constants of an adsorbate by finite differences in our DFT code, 3 runs (89 atoms): 715 to 808 s each on 16 vCPUs (AMD EPYC)."]}